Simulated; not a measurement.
{"material": "amorphous SiO₂/largely crystalline HfO₂ with an oxide layer of 75% Pb and 25% Sm", "family": "dipole layers between amorphous silica and largely crystalline hafnia", "design": {"dopant": "Pb", "codopant": "Sm", "share": 25}, "added_cations_1e14_per_cm2": {"Pb": 5.44, "Sm": 1.81}, "method": "Learned potentials made this structure. NEP89 quenched the two films, and PET-MAD relaxed them, and then, with every mass set to 25 u, melted the middle of the stack at 5000 K, held it at 3200 K for 4.5 ps, cooled it to 1400 K in 9 ps and then to 100 K, and relaxed it. r²SCAN in our DFT code at 500 eV (PAW, Γ point, dipole correction) then relaxed it for up to 12 steps, towards 0.12 eV/Å. Atoms tagged 0 stayed where the potentials put them, and those tagged 2 moved as one body. The undoped stacks' and crystalline oxides' values were calculated beforehand in our DFT code, with the same PAW files. A threshold shift is the vacuum step of a blank, which is the same stack with a layer of HfO₂, less this stack's. The learned potential is poor for open 4f shells, so it melted Y in place of Sm, and only the DFT relaxation tells the two apart. There Sm is trivalent, with its 4f electrons held in the core, so their levels are left out of the gap.", "check_against_measurements": "This method missed its check: for six elements, differences between mean shifts were 0.32 V off, where 0.25 was allowed and predicting no change gives 0.44. That supports a large change's direction, and not its size. The other quantities are unchecked. No measured shift was compared for Pb. No measured shift was compared for Sm.", "limits": "There is no silicon channel, gate metal or fixed charge, and the layer was put at the interface by hand. The potentials have no explicit long-range electrostatics. PET-MAD's energies favour large dipoles more than r²SCAN's do, so it probably exaggerates differences between layers. The slab's free faces can set its gap. The melt's height is fixed by an assumed volume for each oxide, which the added thickness mostly repeats.", "note": "This is one small glass. Its step scatters from glass to glass by 0.6 to 1.2 V, depending on the layer, so only the mean of many is a prediction. A state's shares are as our DFT code divides it among the atoms, and another division would give other shares.", "caution": "Some of these results are doubtful; see the notes after them.", "zero_of_the_shifts": "The blank only adds HfO₂ to HfO₂, which should shift nothing, yet its vacuum step lies 0.26 ± 0.05 V from that of the stack with no layer, for an unknown cause. So the zero of these shifts is unsure by about that much, and those from the blank were mostly more negative than the measured ones.", "threshold_shift_of_all_cells_V": {"mean": -0.701, "standard_error": 0.072, "cells": 126, "mean_from_the_stack_with_no_layer": -0.436}, "r2SCAN": {"vacuum_step_hafnia_less_silica_eV": -0.553, "slab_gap_eV": 2.606, "highest_filled_state_shares": {"O": 0.95, "Si": 0.0, "Hf": 0.04, "Pb": 0.0, "Sm": 0.0}, "lowest_empty_state_shares": {"O": 0.37, "Si": 0.01, "Hf": 0.05, "Pb": 0.57, "Sm": 0.0}, "threshold_shift_V": -0.181, "largest_force_left_eV_per_angstrom": 0.09, "dopants": {"Pb": {"effective_coordination_number": 3.98, "oxygen_bond_angstrom": 2.428, "share_of_its_oxygens_on_Si": 0.42, "share_of_its_oxygens_on_Hf": 0.69}, "Sm": {"effective_coordination_number": 5.29, "oxygen_bond_angstrom": 2.311, "share_of_its_oxygens_on_Si": 0.5, "share_of_its_oxygens_on_Hf": 0.7}}, "Si_O_Si_bridges": 43, "oxygens_on_one_Si": 11, "O_O_bonds": 0}, "structure_from_the_learned_potentials": {"cell_angstrom": [10.5, 10.5, 30.0], "elements": "O O Si O O O O O O O Si O O O Si Si O O Si Si O O Si Si O O Si O Si Si O Si Si Si Si Si O Si Si O Si O Si O O O O O Si O O O O O O Si O O O O O O O Si O O Si O O O O O O Hf Hf Hf O O O Hf O O O O O Hf O O O Hf Hf Hf O O O Hf O O O O O Hf O O O O O O O Hf O O O O Hf O Hf O O Hf Hf O O O Hf O O O O O Hf O Hf Hf Hf Hf O Hf O O O Hf O Hf Pb Pb Pb O O Pb O Pb O O Sm O Sm O Pb O O", "tags": "10100010110100101111011010000011100011111111101011110000100000100001011122112221211122111112122221211212212122121111121221112222222111121112222111111111111111111", "positions_angstrom": [[8.6, 8.664, 10.263], [10.096, 2.97, 6.278], [1.488, 0.699, 11.529], [10.276, 7.886, 8.401], [8.275, 9.634, 7.758], [0.673, 5.413, 7.52], [0.302, 4.108, 10.982], [6.567, 9.819, 5.613], [1.233, 6.296, 9.957], [8.776, 8.403, 18.289], [7.968, 6.648, 6.627], [8.286, 1.828, 13.542], [10.433, 0.871, 7.822], [6.603, 4.826, 8.619], [7.778, 9.25, 11.545], [10.237, 1.318, 6.268], [3.664, 8.641, 11.931], [8.509, 5.348, 10.352], [8.926, 1.581, 12.079], [1.638, 5.014, 10.91], [8.426, 7.992, 5.771], [2.773, 1.708, 11.215], [5.774, 5.396, 12.669], [3.906, 7.888, 8.177], [1.895, 5.627, 12.368], [9.047, 0.356, 5.643], [1.273, 0.52, 8.654], [5.052, 3.951, 6.797], [8.095, 9.594, 6.145], [8.754, 8.41, 8.71], [6.26, 4.595, 11.346], [5.023, 7.902, 11.129], [3.016, 2.599, 9.814], [2.573, 0.771, 6.114], [4.541, 2.48, 7.248], [5.128, 10.182, 6.278], [2.083, 8.1, 14.087], [1.57, 8.751, 17.515], [1.22, 7.173, 15.128], [8.52, 8.598, 12.817], [6.882, 5.499, 10.092], [6.167, 9.067, 11.598], [3.084, 9.198, 13.29], [2.863, 4.153, 10.27], [0.066, 1.336, 11.998], [2.347, 10.496, 7.549], [5.051, 4.373, 13.761], [4.578, 6.407, 8.028], [9.368, 3.966, 10.247], [4.157, 9.734, 14.322], [6.281, 6.96, 10.318], [8.617, 2.781, 11.022], [7.896, 7.128, 8.196], [5.435, 1.147, 6.96], [3.135, 2.264, 6.452], [9.962, 4.317, 7.24], [8.066, 0.34, 11.464], [4.354, 2.448, 8.855], [2.32, 7.533, 7.938], [6.473, 6.124, 6.27], [8.878, 5.3, 6.517], [1.109, 0.936, 5.433], [4.243, 8.298, 9.692], [0.96, 6.769, 8.414], [9.624, 3.639, 8.687], [4.681, 8.892, 7.163], [5.628, 5.337, 7.42], [1.754, 2.07, 8.97], [3.78, 10.468, 5.354], [1.921, 10.267, 12.774], [1.029, 8.585, 19.043], [1.192, 10.327, 10.125], [5.792, 5.701, 22.635], [7.047, 2.199, 24.217], [6.102, 5.128, 15.546], [1.576, 1.468, 17.858], [8.515, 5.703, 22.822], [5.793, 2.2, 22.635], [5.755, 0.45, 24.592], [4.488, 2.407, 16.955], [5.753, 7.456, 24.591], [8.542, 5.355, 18.629], [8.277, 2.344, 19.146], [2.154, 5.938, 15.685], [0.5, 3.952, 24.583], [9.631, 7.452, 23.11], [7.625, 9.944, 20.01], [6.655, 3.474, 16.597], [1.669, 10.22, 16.908], [3.835, 2.064, 20.23], [10.166, 2.235, 20.138], [7.049, 9.198, 24.217], [9.81, 0.481, 21.048], [3.267, 2.202, 22.831], [5.795, 9.197, 22.633], [9.63, 3.952, 23.109], [0.501, 0.451, 24.584], [7.087, 8.694, 16.107], [8.517, 9.201, 22.823], [4.608, 0.329, 20.881], [10.216, 0.499, 18.623], [4.379, 7.454, 23.121], [6.825, 4.539, 20.468], [8.196, 7.45, 24.64], [2.942, 3.952, 24.643], [9.614, 7.436, 20.924], [5.754, 3.954, 24.592], [2.512, 2.468, 16.394], [8.194, 3.952, 24.635], [1.792, 9.2, 24.216], [4.424, 7.521, 20.97], [0.5, 7.452, 24.584], [3.248, 5.775, 19.166], [5.686, 5.69, 18.279], [8.447, 5.765, 20.595], [5.654, 8.77, 18.417], [3.721, 6.121, 17.268], [0.543, 5.696, 22.627], [4.202, 3.951, 20.999], [1.793, 5.699, 24.215], [7.048, 5.702, 24.216], [3.064, 8.083, 17.324], [6.892, 7.159, 20.148], [4.237, 4.389, 16.284], [9.63, 0.452, 23.111], [3.265, 9.204, 22.831], [2.941, 0.452, 24.646], [3.265, 5.703, 22.829], [0.54, 2.2, 22.629], [8.196, 0.45, 24.638], [4.381, 0.452, 23.122], [5.433, 1.013, 15.933], [7.141, 7.399, 17.828], [5.875, 9.138, 20.423], [9.651, 9.282, 19.912], [4.381, 3.954, 23.12], [5.243, 2.84, 18.84], [7.046, 3.749, 18.607], [9.624, 4.068, 20.941], [0.542, 9.197, 22.629], [8.513, 2.201, 22.823], [1.794, 2.201, 24.215], [2.939, 7.452, 24.644], [5.106, 5.692, 20.313], [2.695, 4.15, 14.211], [1.926, 6.997, 20.687], [6.092, 1.328, 13.665], [7.757, 6.083, 16.281], [3.568, 1.167, 18.335], [8.067, 0.413, 17.784], [0.227, 3.058, 18.197], [10.126, 4.831, 17.121], [0.626, 7.882, 16.472], [4.844, 6.634, 12.271], [8.234, 7.514, 14.638], [1.802, 2.001, 19.937], [4.919, 9.278, 16.297], [10.377, 6.777, 14.307], [0.492, 7.624, 12.131], [6.951, 5.898, 13.737], [5.14, 6.886, 16.042]]}, "structure_after_r2SCAN": {"cell_angstrom": [10.5, 10.5, 30.0], "elements": "O O Si O O O O O O O Si O O O Si Si O O Si Si O O Si Si O O Si O Si Si O Si Si Si Si Si O Si Si O Si O Si O O O O O Si O O O O O O Si O O O O O O O Si O O Si O O O O O O Hf Hf Hf O O O Hf O O O O O Hf O O O Hf Hf Hf O O O Hf O O O O O Hf O O O O O O O Hf O O O O Hf O Hf O O Hf Hf O O O Hf O O O O O Hf O Hf Hf Hf Hf O Hf O O O Hf O Hf Pb Pb Pb O O Pb O Pb O O Sm O Sm O Pb O O", "tags": "10100010110100101111011010000011100011111111101011110000100000100001011122112221211122111112122221211212212122121111121221112222222111121112222111111111111111111", "positions_angstrom": [[8.61, 8.691, 10.248], [10.096, 2.97, 6.278], [1.523, 0.777, 11.518], [10.276, 7.886, 8.401], [8.275, 9.634, 7.758], [0.673, 5.413, 7.52], [0.344, 4.177, 10.973], [6.567, 9.819, 5.613], [1.241, 6.336, 9.95], [9.137, 8.991, 18.222], [7.968, 6.648, 6.627], [8.329, 1.757, 13.458], [10.433, 0.871, 7.822], [6.603, 4.826, 8.619], [7.767, 9.458, 11.412], [10.237, 1.318, 6.268], [3.686, 8.758, 11.924], [8.561, 5.453, 10.266], [8.937, 1.633, 11.975], [1.69, 5.055, 10.884], [8.426, 7.992, 5.771], [2.796, 1.785, 11.193], [5.977, 5.628, 12.706], [3.906, 7.888, 8.177], [2.049, 5.748, 12.276], [9.047, 0.356, 5.643], [1.273, 0.52, 8.654], [5.052, 3.951, 6.797], [8.095, 9.594, 6.145], [8.754, 8.41, 8.71], [6.374, 4.758, 11.394], [5.075, 8.004, 11.082], [3.009, 2.63, 9.779], [2.573, 0.771, 6.114], [4.541, 2.48, 7.248], [5.128, 10.182, 6.278], [2.588, 8.411, 14.294], [1.894, 9.25, 17.48], [1.54, 7.576, 15.216], [8.48, 9.009, 12.759], [6.924, 5.585, 10.055], [6.163, 9.232, 11.41], [3.327, 9.51, 13.283], [2.872, 4.197, 10.181], [0.076, 1.376, 11.917], [2.347, 10.496, 7.549], [5.311, 4.643, 13.858], [4.578, 6.407, 8.028], [9.404, 4.062, 10.236], [4.499, 10.23, 14.076], [6.278, 7.034, 10.234], [8.634, 2.949, 11.076], [7.896, 7.128, 8.196], [5.435, 1.147, 6.96], [3.135, 2.264, 6.452], [9.962, 4.317, 7.24], [8.073, 0.525, 11.155], [4.354, 2.448, 8.855], [2.32, 7.533, 7.938], [6.473, 6.124, 6.27], [8.878, 5.3, 6.517], [1.109, 0.936, 5.433], [4.18, 8.306, 9.696], [0.96, 6.769, 8.414], [9.624, 3.639, 8.687], [4.681, 8.892, 7.163], [5.628, 5.337, 7.42], [1.746, 2.081, 8.949], [3.78, 10.468, 5.354], [2.017, 10.426, 12.808], [1.376, 9.159, 19.012], [1.26, 10.346, 10.136], [6.254, 6.275, 22.565], [7.509, 2.773, 24.147], [6.362, 5.605, 15.546], [1.991, 1.946, 17.805], [8.978, 6.277, 22.752], [6.255, 2.773, 22.564], [6.217, 1.024, 24.521], [4.941, 2.866, 16.935], [6.216, 8.03, 24.521], [8.959, 5.908, 18.553], [8.748, 2.939, 18.996], [2.326, 6.308, 15.923], [0.962, 4.525, 24.513], [10.094, 8.025, 23.04], [8.006, 10.534, 19.922], [6.949, 3.944, 16.592], [2.133, 10.69, 16.838], [4.239, 2.61, 20.2], [10.596, 2.817, 20.047], [7.512, 9.772, 24.147], [10.221, 1.07, 20.96], [3.73, 2.776, 22.761], [6.258, 9.77, 22.563], [10.092, 4.525, 23.039], [0.963, 1.024, 24.514], [7.381, 9.152, 16.119], [8.979, 9.774, 22.753], [5.02, 0.88, 20.829], [10.63, 1.027, 18.515], [4.842, 8.028, 23.051], [7.26, 5.1, 20.417], [8.659, 8.023, 24.57], [3.404, 4.525, 24.573], [10.037, 8.006, 20.85], [6.216, 4.527, 24.522], [2.948, 2.859, 16.273], [8.657, 4.525, 24.565], [2.254, 9.774, 24.146], [4.872, 8.106, 20.923], [0.962, 8.025, 24.514], [3.62, 6.335, 19.245], [6.033, 6.215, 18.263], [8.891, 6.317, 20.522], [5.994, 9.279, 18.4], [4.02, 6.577, 17.324], [1.005, 6.269, 22.557], [4.647, 4.493, 20.938], [2.256, 6.273, 24.145], [7.511, 6.275, 24.146], [3.347, 8.51, 17.345], [7.322, 7.714, 20.096], [4.525, 4.84, 16.357], [10.093, 1.026, 23.041], [3.727, 9.778, 22.761], [3.403, 1.026, 24.576], [3.728, 6.277, 22.759], [1.002, 2.773, 22.559], [8.659, 1.024, 24.568], [4.843, 1.026, 23.052], [5.746, 1.472, 15.824], [7.512, 7.929, 17.827], [6.267, 9.707, 20.369], [10.019, 9.862, 19.864], [4.844, 4.528, 23.05], [5.687, 3.294, 18.838], [7.428, 4.287, 18.583], [10.075, 4.634, 20.865], [1.004, 9.77, 22.559], [8.975, 2.774, 22.752], [2.256, 2.775, 24.145], [3.402, 8.025, 24.574], [5.521, 6.255, 20.298], [2.962, 4.434, 14.47], [2.338, 7.667, 20.697], [6.085, 1.734, 13.526], [7.994, 6.541, 16.277], [3.98, 1.67, 18.301], [8.445, 0.9, 17.678], [0.718, 3.59, 18.09], [10.343, 5.163, 16.895], [0.899, 8.417, 16.457], [4.986, 6.824, 12.304], [8.6, 7.968, 14.608], [2.21, 2.533, 19.868], [5.158, 9.73, 16.238], [10.781, 7.181, 14.29], [1.091, 7.798, 12.025], [7.188, 6.216, 13.692], [5.346, 7.325, 15.972]]}, "notes_on_the_results": {"known_limit": "Where our DFT code holds a lanthanide's 4f shell in the core, it uses pslibrary's PAW files with an added f projector. That projector was set by agreement with VASP, so a repeat in VASP isn't wholly independent. "}, "run_times": ["melt and quench of 2 cells with the learned potential PET-MAD, 64 runs (161 atoms): 2,015 to 6,331 s each on 4 vCPUs (AMD EPYC, Intel Xeon).", "r²SCAN relaxation in our DFT code, 127 runs (161 atoms): 126 to 974 s each on 16 vCPUs (AMD EPYC, Intel Xeon).", "HSE06 single point in our DFT code, 4 runs (161 atoms): 677 to 1,255 s each on 16 vCPUs (AMD EPYC, Intel Xeon)."]}